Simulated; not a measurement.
{"formula": "CoPd", "space_group": "Pmma", "property": "magnetocrystalline anisotropy and orbital moments", "method": {"name": "r²SCAN with spin–orbit coupling, in the projected form, by second variation, summed by tetrahedra", "program": "dft", "known_error": "On 20 ferromagnetic metals in our tests, given their measured structures and orders, it had the measured easy direction for 16 and the anisotropy constant within a factor of two for 10, but another order can reverse its sign. r²SCAN has no unique form for spins that can tilt. On 60 random magnets with small cells, in the DFT code but with smearing, older PAW data and coarser k-meshes, the spin–orbit part in its multicollinear form, which we trust less, differed from the projected form's by a median of 21%, and had the other sign for 6. In the projected form, second variation came within 10% of self-consistent runs for 56 of the 58 of those that had both."}, "notes": ["The anisotropy field is 2K/M, the magnetic hardness is √(K/μ₀M²), and the bound on the energy product is for a coercivity as large as that field.", "The anisotropy is for 0 K, and includes the dipolar energy. We haven't tested the orbital moments against measurements.", "The remaining notes are on the crystal's structure and ground state.", "r²SCAN puts the magnetic metals Cr, Fe and Co too low in energy beside many of their compounds, so one that has been made can seem unstable, most of all where that element is among its competing phases.", "r²SCAN can give a metal moments that are too large, or that the real one lacks, and can choose the wrong order."], "values": {"anisotropy_constant_MJ_per_m3": 0.67, "anisotropy_energy_meV_per_magnetic_atom": 0.11, "easy_axis": "c", "hard_axis": "a", "direction_is_clear_of_the_k_point_error": true, "anisotropy_field_T": 1.6, "magnetic_hardness_parameter": 0.85, "bound_on_the_energy_product_kJ_per_m3": 229, "spin_magnetisation_T": 1.07, "orbital_moments_μB": {"spins along c": {"Co": 0.093, "Pd": 0.031}, "spins along b": {"Co": 0.094, "Pd": 0.029}}}, "measured": ["Measured on CoPd (phase not stated): saturation moment per atom 1.16 μB."], "structure": {"cell": {"a": 4.269, "b": 2.648, "c": 4.648}, "sites": [["Co", "2e", 0.25, 0, 0.1557], ["Pd", "2f", 0.25, 0.5, 0.6732]], "relaxed_in": "r²SCAN", "starting_structure": "a calculated one from the Open Quantum Materials Database"}, "ground_state": {"method": "r²SCAN", "program": "dft", "energy_above_hull_meV_per_atom": 56, "magnetic_order": "ferromagnetic"}, "notes_on_the_results": {"notes": ["Spin–orbit coupling is added to the collinear state by second variation. In r²SCAN the spin moments within atomic spheres are Co 2.22, Pd 0.35 μB. The magnetic atoms are taken to be those of Co.", "The easiest direction is c. Spins along b cost 0.109 meV per magnetic atom more, and along a, the hardest, 0.215. The barrier between the first two is K = 0.67 MJ/m³, to within about 0.03 from the k-points and how they are summed.", "In meV per magnetic atom, the energy along b less that along c is made of +0.122 from spin–orbit coupling in second variation with smearing, +0.003 from removing the smearing and −0.016 from the dipolar fields between the atoms (without a sample's shape). Half the change in each element's spin–orbit energy is Co −0.020, Pd +0.143. That splits what two elements cause together equally between them, and would add up to the first part if second order were exact.", "Orbital moments are means over a site's atoms, projected on orthogonalised (Löwdin) atomic orbitals, in second variation, and positive where parallel to the atom's spin.", "The dipolar part is summed over the spin density of the run without spin–orbit coupling. It leaves out each atom's field on itself, taking an atom to be all the points that lie nearest to it. With touching spheres as the atoms, it would be −0.015 meV per magnetic atom, in place of −0.016.", "In its projected form, r²SCAN sees the spin density only along the direction that is being tested, so a tilt of the spins away from that direction has no exchange field.", "The finest k-mesh has 23,814 points. The directions' energies are summed on it by tetrahedra, which have no smearing but converge more slowly with the k-mesh. The density, the spin and orbital moments and the elements' shares have a Gaussian smearing of 0.1 eV. The PAW data and the cutoff, of 561 eV, are the defaults of the DFT code."]}, "run_times": {"this_property": ["r²SCAN single point (4 atoms, 882 k-points, spin-polarised): 1.8 min on 4 vCPUs (Intel Xeon).", "NumPy and SciPy, dipolar sum over the spin density: 8 s on 4 vCPUs (Intel Xeon).", "r²SCAN single point with force-theorem magnetic anisotropy, continued from the converged state, 2 runs (4 atoms, 882 k-points, spin-polarised): 14 min (7,056-point k-mesh for the non-self-consistent bands) and 15 min (23,814-point k-mesh for the non-self-consistent bands) on 4 vCPUs (Intel Xeon).", "Together these used 2.1 vCPU-hours."]}}